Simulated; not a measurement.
{"material": "amorphous Hf₉₀Ge₅Te₅ oxide", "nominal_atomic_percent": {"Ge": 1.67, "Hf": 30.0, "O": 66.67, "Te": 1.67}, "how_its_cells_were_made": "The learned potential PET-MAD-S 1.6 cooled 6 melts of about 100 atoms (starting temperature 4100 to 4500 K) at 90 to 99 K/ps, with its pressure corrected to DFT's, to 45% of their starting temperature, and then to 300 K in a few ps. VASP, in r²SCAN+rVV10 without spin, then relaxed each glass's atoms and volume at 0 K. Springs kept the hot anions from pairing. So fast a quench leaves more disorder than a real glass has, and the composition may really crystallise or unmix.", "cell": "Number 4 of 6. One cell's values scatter about the glass's.", "atoms_in_the_cell": {"Ge": 2, "Hf": 30, "O": 68, "Te": 2}, "structure": {"method": "A learned potential's quench, last relaxed in r²SCAN+rVV10 by our DFT code.", "cubic_cell_side_angstrom": 10.721, "positions_angstrom": {"Ge": [[3.42, 2.34, 6.6], [6.62, 7.33, 7.77]], "Hf": [[6.87, 2.26, 0.39], [3.36, 1.42, 10.12], [2.09, 9.72, 8.75], [0.35, 9.28, 4.99], [6.61, 4.01, 7.65], [0.3, 2.4, 7.71], [9.44, 3.47, 5.03], [7.57, 6.01, 4.5], [8.22, 1.44, 8.07], [0.13, 5.9, 6.69], [2.68, 4.8, 8.61], [5.42, 0.07, 7.68], [8.79, 0.96, 2.79], [7.03, 6.24, 0.72], [4.41, 7.49, 3.08], [9.24, 8.5, 2.02], [1.16, 1.55, 4.05], [4.47, 5.26, 5.59], [1.26, 6.26, 3.73], [4.49, 8.04, 10.14], [9.41, 4.02, 1.63], [10.61, 0.82, 10.54], [6.15, 2.12, 4.72], [3.0, 7.8, 6.59], [7.39, 9.55, 5.24], [9.68, 9.36, 7.94], [7.24, 9.59, 10.04], [10.72, 6.46, 10.06], [5.55, 0.01, 2.06], [3.88, 10.27, 4.67]], "O": [[7.38, 5.78, 7.68], [1.9, 10.3, 4.01], [4.19, 1.69, 8.02], [6.58, 4.29, 5.42], [7.97, 8.09, 0.49], [6.53, 2.06, 6.9], [7.1, 7.72, 5.86], [3.07, 7.84, 8.59], [5.59, 6.22, 4.13], [8.09, 8.23, 8.56], [4.63, 1.09, 3.57], [1.86, 5.79, 10.19], [1.22, 9.36, 6.94], [0.5, 3.15, 0.58], [5.66, 9.19, 3.65], [10.18, 2.57, 3.15], [3.07, 3.4, 10.06], [7.91, 6.9, 2.68], [10.57, 7.31, 8.21], [4.34, 3.2, 5.38], [3.84, 9.75, 6.75], [9.1, 5.61, 5.78], [8.55, 4.49, 3.45], [2.59, 5.77, 6.77], [7.34, 0.18, 1.04], [2.58, 8.66, 0.01], [2.18, 3.26, 7.34], [2.41, 7.41, 2.33], [8.87, 2.16, 0.98], [7.23, 3.11, 9.31], [9.93, 10.44, 1.45], [6.01, 6.69, 9.66], [0.51, 4.83, 4.92], [1.11, 7.33, 5.55], [0.5, 5.11, 2.18], [0.32, 9.68, 9.57], [2.19, 2.68, 2.72], [7.11, 4.22, 1.09], [4.66, 4.46, 7.75], [6.79, 1.79, 2.71], [9.16, 5.5, 0.2], [8.89, 10.63, 9.51], [6.51, 0.73, 9.32], [7.54, 10.36, 7.17], [9.35, 9.02, 5.91], [1.57, 1.12, 8.83], [8.17, 1.8, 4.74], [1.92, 0.59, 0.56], [10.69, 7.77, 0.77], [3.7, 9.59, 2.31], [5.74, 8.85, 8.54], [4.92, 1.54, 0.7], [2.7, 1.16, 5.56], [10.63, 7.96, 3.46], [3.17, 5.72, 4.06], [9.83, 2.22, 9.3], [5.75, 0.19, 5.55], [8.99, 3.15, 7.03], [3.93, 10.36, 9.34], [4.93, 6.92, 6.79], [8.19, 9.76, 3.39], [5.5, 9.38, 0.44], [9.99, 0.61, 7.3], [0.36, 2.41, 5.64], [0.49, 4.66, 8.24], [3.44, 8.27, 4.7], [10.31, 0.24, 4.1], [5.1, 6.88, 1.25]], "Te": [[2.0, 4.0, 1.37], [1.89, 9.2, 1.66]]}}, "density": {"method": "The volume that VASP's r²SCAN+rVV10 gave after the learned potential's quench.", "known_error": "It was 4% from the measured density (root mean square) in 45 oxide glasses and dense films.", "g_per_cm3": 9.22}, "thermal_conductivity": {"method": "Calculated by the harmonic theory of Allen and Feldman, in r²SCAN+rVV10 without spin, by our plane-wave PAW DFT code. That relaxed the cell's atoms again at its volume, to 0.003 eV/Å, and found its force constants by perturbation theory, at 500 eV and Γ. They were interpolated to 4×4×4 wavevectors, with the long-ranged forces of the Born charges. A mode's diffusivity sums its couplings to the others by the heat flux, and we gave that sum's delta function a Gaussian's standard deviation of 1.1 meV, which is four spacings of the lower half of the modes. The modes have Bose–Einstein statistics, and the structure is frozen at every temperature. Anharmonicity, the long free paths of sound waves, any electrons' heat and a film's interfaces are left out.", "known_error": "It usually reads low, and it failed its check on films. For about 55 bulk oxide glasses at room temperature, it gave a median 0.8 of the measured value, and 0.65 to 1.1 for eight in ten. About a quarter of those were measured as diffusivities, which we multiplied by our own heat capacities. For 19 oxide and nitride films the median was 0.8 too, but that range was 0.5 to 1.6, and it predicted the changes between one laboratory's films no better than assuming none. In–Zn and In–Ga–Zn oxides read 0.45 to 0.75, and no oxide of Hf or Zr could be checked. Other temperatures are nearly unchecked, and the cold values can be much lower still, as Si₃N₄'s was at 100 K.", "at_300_k_w_per_m_k": 0.884, "along_x_y_and_z_at_300_k_w_per_m_k": [0.897, 0.825, 0.931], "by_temperature_w_per_m_k": {"100 K": 0.419, "150 K": 0.589, "200 K": 0.72, "250 K": 0.815, "300 K": 0.884, "400 K": 0.971, "500 K": 1.02, "600 K": 1.05}}, "dielectric_response": {"method": "Perturbation theory in r²SCAN+rVV10 by our DFT code, on a shifted 2×2×2 mesh, with the ions' part from the harmonic modes at Γ. One soft mode can dominate that part in a cell.", "known_error": "These weren't themselves checked against measurements. In 356 oxide cells both constants were a median 2% above those of a method in VASP, whose static constant erred by about 25% against measured oxides. That one was 1.6 to 1.8 times too high for five of nine films with much La or Zr, and only 0.4 to 0.6 of the four highest measured constants, those of Nb₂O₅, SrTa₂O₆, LaLuO₃ and a bismuth borate.", "electronic_dielectric_constant": 4.51, "static_dielectric_constant": 22.2, "mean_born_charges_e": {"Ge": 4.15, "Hf": 5.02, "O": -2.47, "Te": 4.62}}, "run_times": ["r²SCAN+rVV10 relaxation, perturbation theory with a field and Allen–Feldman sums in our DFT code (102 atoms): 862 s on 16 vCPUs (AMD EPYC)."]}